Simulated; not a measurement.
{"formula": "Ce2Si2BrCl", "space_group": "P3m1", "property": "a calculation that gave no result", "of": {"calculation": "relaxation and ground state"}, "method": {"name": "r²SCAN+rVV10", "program": "dft"}, "structure": {"cell": {"a": 4.156, "c": 11.434}, "sites": [["Ce", "1a", 0, 0, 0], ["Ce", "1a", 0, 0, 0.3596], ["Si", "1b", "1/3", "2/3", 0.1742], ["Si", "1c", "2/3", "1/3", 0.1858], ["Br", "1b", "1/3", "2/3", 0.5283], ["Cl", "1c", "2/3", "1/3", 0.8497]], "relaxed_in": null, "starting_structure": "a calculated one from the Open Quantum Materials Database"}, "notes_on_the_results": {"notes": ["It was stopped before it finished."]}, "run_times": {"relaxation_and_ground_state": ["The learned potential PET-MAD, first guess at the structure, which DFT may not use (6 atoms): 14 s on 4 vCPUs (AMD EPYC).", "r²SCAN+rVV10 single point, 5 runs (6 atoms, spin-polarised): from 72 s (72 k-points) to 3.4 min (400 k-points, light settings) on 4 vCPUs (Intel Xeon), summing to 11 min.", "r²SCAN+rVV10 single point, 16 runs (spin-polarised): from 42 s (12 atoms, 200 k-points, light settings) to 21 min (24 atoms, 144 k-points, light settings) on 16 vCPUs, summing to 1.8 h.", "r²SCAN+rVV10 relaxation, 5 runs (spin-polarised): from 89 s (6 atoms, 576 k-points, 6 steps) to 32 min (24 atoms, 72 k-points, 8 steps) on 16 vCPUs, summing to 92 min.", "r²SCAN+rVV10 relaxation, 5 runs (spin-polarised): from 18 min (12 atoms, 288 k-points, 6 steps) to 1.8 h (24 atoms, 72 k-points, 11 steps) on 32 vCPUs, summing to 4.4 h.", "r²SCAN+rVV10 single point (6 atoms, 400 k-points, light settings): 12 s on 4 vCPUs (Intel Xeon).", "r²SCAN+rVV10 relaxation, with its SCF unconverged, 5 runs (spin-polarised): from 7.2 min (24 atoms, 72 k-points) to 29 min (12 atoms, 288 k-points, 4 steps) on 16 vCPUs, summing to 69 min.", "r²SCAN+rVV10 single point with band energies, with its SCF unconverged (24 atoms, 144 k-points, bands at 124 k-points, spin-polarised): 28 min on 16 vCPUs (Intel Xeon).", "r²SCAN+rVV10 single point with band energies, unfinished (24 atoms, 144 k-points, bands at 124 k-points, spin-polarised): 5.0 h on 16 vCPUs (Intel Xeon).", "Together these used 299 vCPU-hours."]}}